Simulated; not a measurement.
{"series": "Wet etching of SiF₃–PH₂, with 3 further water molecules", "what_changes": "the etchant", "about": "These values are gathered from the members' own records, and the series may have further members that aren't given here. A pair of members is compared in the methods that have both. The methods disagree on it if two put it in opposite orders, each by more than any stated margin, and it's otherwise too close to tell if one is within that margin. Signs are counted likewise. A percentage is null where the mean size is within the margin. Agreement between methods doesn't show that they're right.", "quantities": [{"quantity": "the free-energy barrier at 25 °C, in kJ/mol, as the largest rise from the separate reactants, their complex or an intermediate", "methods_and_checks": ["Each cluster is a free molecule, whose name gives the bond that breaks after a dash, or as atoms 1 and 2 of its SMILES, and one step's rate isn't a film's etch rate. The functionals' values are def2-TZVPD single points by PySCF 2.15.1, in SMD water unless another continuum is named, on B3LYP-D4's structures, which a learned potential proposed, and with B3LYP-D4's vibrations. Any CCSD(T) is Psi4 1.11's DLPNO, with MP2's correction to the basis limit and ωB97M-V's solvation. The separate reactants are the cluster alone, and the etchant with its waters, each at 1 mol/L but for water, which is pure. Every method's barrier is along the path whose top is the lowest found by ωB97M-V, though it may start from a minimum beside that path, and every method's highest free energy is on that same path, which needn't be the lowest by the other methods. These calculations missed their check against measurements. ωB97M-V's barriers are 13 kJ/mol (17%) off on average for molecules in water, and order 49 of 53 clearly different pairs rightly, but its differences are about as far off as the measured ones are large. Against films' etch rates it's 27 kJ/mol (30%) off for Si, Ge and their compounds, and 44 (54%) too low for metals' oxides. It orders only 24 of 35 clear pairs of films rightly, and wrongly makes nitride faster than silica in dilute HF, and Ge slower than Si in H₂O₂.", {"for": ["OH⁻"], "about": "Water's own path also runs in such a bath, so a barrier above water's doesn't mean that this etchant slows the step."}], "members": [{"member": "water", "note": "Associative.", "ωB97M-V": 48.6, "PBE0-D3(BJ)": 34.7, "r²SCAN-D4": 26.9, "LC-ωPBE-D3(BJ)": 31.7, "CCSD(T)": 57.4, "ωB97M-V in C-PCM": 51.5}, {"member": "OH⁻", "note": "Associative.", "ωB97M-V": 56.2, "PBE0-D3(BJ)": 55.0, "r²SCAN-D4": 52.7, "LC-ωPBE-D3(BJ)": 68.6, "CCSD(T)": 52.3, "ωB97M-V in C-PCM": 52.8}, {"member": "HF", "note": "Associative.", "ωB97M-V": 38.3, "PBE0-D3(BJ)": 38.0, "r²SCAN-D4": 33.3, "LC-ωPBE-D3(BJ)": 37.7, "CCSD(T)": 43.6, "ωB97M-V in C-PCM": 42.6}, {"member": "F⁻", "note": "Associative.", "ωB97M-V": 59.2, "PBE0-D3(BJ)": 52.4, "r²SCAN-D4": 43.2, "LC-ωPBE-D3(BJ)": 52.1, "CCSD(T)": 72.7, "ωB97M-V in C-PCM": 60.0}, {"member": "HF₂⁻", "note": "Associative. Its record lists a doubt.", "ωB97M-V": 43.1, "PBE0-D3(BJ)": 41.0, "r²SCAN-D4": 37.4, "LC-ωPBE-D3(BJ)": 44.4, "CCSD(T)": 49.2, "ωB97M-V in C-PCM": 43.4}], "agreement": {"margin": 4.0, "all methods": {"on_each_member's_sign": {"agree": 5, "disagree": 0}, "on_each_pair's_order": {"agree": 4, "disagree": 4, "too_close_to_tell": 2}}, "PBE0-D3(BJ) against ωB97M-V": {"on_each_member's_sign": {"agree": 5, "disagree": 0}, "on_each_pair's_order": {"agree": 6, "disagree": 1, "too_close_to_tell": 3}, "mean_difference": -4.86, "mean_absolute_difference_as_percent_of_the_mean_size": 9.9, "mean_absolute_difference_in_changes_between_members_as_percent_of_their_mean_size": 59.7}, "r²SCAN-D4 against ωB97M-V": {"on_each_member's_sign": {"agree": 5, "disagree": 0}, "on_each_pair's_order": {"agree": 7, "disagree": 2, "too_close_to_tell": 1}, "mean_difference": -10.4, "mean_absolute_difference_as_percent_of_the_mean_size": 21.1, "mean_absolute_difference_in_changes_between_members_as_percent_of_their_mean_size": 86.3}, "LC-ωPBE-D3(BJ) against ωB97M-V": {"on_each_member's_sign": {"agree": 5, "disagree": 0}, "on_each_pair's_order": {"agree": 7, "disagree": 2, "too_close_to_tell": 1}, "mean_difference": -2.18, "mean_absolute_difference_as_percent_of_the_mean_size": 15.6, "mean_absolute_difference_in_changes_between_members_as_percent_of_their_mean_size": 122.0}, "CCSD(T) against ωB97M-V": {"on_each_member's_sign": {"agree": 5, "disagree": 0}, "on_each_pair's_order": {"agree": 7, "disagree": 1, "too_close_to_tell": 2}, "mean_difference": 5.96, "mean_absolute_difference_as_percent_of_the_mean_size": 15.3, "mean_absolute_difference_in_changes_between_members_as_percent_of_their_mean_size": 69.8}, "ωB97M-V in C-PCM against ωB97M-V": {"on_each_member's_sign": {"agree": 5, "disagree": 0}, "on_each_pair's_order": {"agree": 7, "disagree": 0, "too_close_to_tell": 3}, "mean_difference": 0.98, "mean_absolute_difference_as_percent_of_the_mean_size": 4.8, "mean_absolute_difference_in_changes_between_members_as_percent_of_their_mean_size": 32.8}}}, {"quantity": "the path's highest free energy above the separate reactants at 25 °C, in kJ/mol", "methods_and_checks": ["Each cluster is a free molecule, whose name gives the bond that breaks after a dash, or as atoms 1 and 2 of its SMILES, and one step's rate isn't a film's etch rate. The functionals' values are def2-TZVPD single points by PySCF 2.15.1, in SMD water unless another continuum is named, on B3LYP-D4's structures, which a learned potential proposed, and with B3LYP-D4's vibrations. Any CCSD(T) is Psi4 1.11's DLPNO, with MP2's correction to the basis limit and ωB97M-V's solvation. The separate reactants are the cluster alone, and the etchant with its waters, each at 1 mol/L but for water, which is pure. Every method's barrier is along the path whose top is the lowest found by ωB97M-V, though it may start from a minimum beside that path, and every method's highest free energy is on that same path, which needn't be the lowest by the other methods. These calculations missed their check against measurements. ωB97M-V's barriers are 13 kJ/mol (17%) off on average for molecules in water, and order 49 of 53 clearly different pairs rightly, but its differences are about as far off as the measured ones are large. Against films' etch rates it's 27 kJ/mol (30%) off for Si, Ge and their compounds, and 44 (54%) too low for metals' oxides. It orders only 24 of 35 clear pairs of films rightly, and wrongly makes nitride faster than silica in dilute HF, and Ge slower than Si in H₂O₂.", {"for": ["OH⁻"], "about": "Water's own path also runs in such a bath, so a barrier above water's doesn't mean that this etchant slows the step."}], "members": [{"member": "water", "ωB97M-V": 48.6, "PBE0-D3(BJ)": 34.7, "r²SCAN-D4": 26.9, "LC-ωPBE-D3(BJ)": 31.7, "CCSD(T)": 57.4, "ωB97M-V in C-PCM": 51.5}, {"member": "OH⁻", "ωB97M-V": 37.0, "PBE0-D3(BJ)": 38.3, "r²SCAN-D4": 35.2, "LC-ωPBE-D3(BJ)": 39.4, "CCSD(T)": 38.4, "ωB97M-V in C-PCM": 40.3}, {"member": "HF", "ωB97M-V": 38.3, "PBE0-D3(BJ)": 38.0, "r²SCAN-D4": 33.3, "LC-ωPBE-D3(BJ)": 37.7, "CCSD(T)": 43.6, "ωB97M-V in C-PCM": 42.6}, {"member": "F⁻", "ωB97M-V": 36.5, "PBE0-D3(BJ)": 37.4, "r²SCAN-D4": 32.7, "LC-ωPBE-D3(BJ)": 38.1, "CCSD(T)": 49.2, "ωB97M-V in C-PCM": 43.2}, {"member": "HF₂⁻", "ωB97M-V": 43.1, "PBE0-D3(BJ)": 41.0, "r²SCAN-D4": 37.4, "LC-ωPBE-D3(BJ)": 44.4, "CCSD(T)": 49.2, "ωB97M-V in C-PCM": 43.4}], "agreement": {"margin": 4.0, "all methods": {"on_each_member's_sign": {"agree": 5, "disagree": 0}, "on_each_pair's_order": {"agree": 0, "disagree": 4, "too_close_to_tell": 6}}, "PBE0-D3(BJ) against ωB97M-V": {"on_each_member's_sign": {"agree": 5, "disagree": 0}, "on_each_pair's_order": {"agree": 0, "disagree": 1, "too_close_to_tell": 9}, "mean_difference": -2.82, "mean_absolute_difference_as_percent_of_the_mean_size": 9.1, "mean_absolute_difference_in_changes_between_members_as_percent_of_their_mean_size": 110.2}, "r²SCAN-D4 against ωB97M-V": {"on_each_member's_sign": {"agree": 5, "disagree": 0}, "on_each_pair's_order": {"agree": 2, "disagree": 4, "too_close_to_tell": 4}, "mean_difference": -7.6, "mean_absolute_difference_as_percent_of_the_mean_size": 18.7, "mean_absolute_difference_in_changes_between_members_as_percent_of_their_mean_size": 137.6}, "LC-ωPBE-D3(BJ) against ωB97M-V": {"on_each_member's_sign": {"agree": 5, "disagree": 0}, "on_each_pair's_order": {"agree": 3, "disagree": 4, "too_close_to_tell": 3}, "mean_difference": -2.44, "mean_absolute_difference_as_percent_of_the_mean_size": 11.2, "mean_absolute_difference_in_changes_between_members_as_percent_of_their_mean_size": 134.7}, "CCSD(T) against ωB97M-V": {"on_each_member's_sign": {"agree": 5, "disagree": 0}, "on_each_pair's_order": {"agree": 6, "disagree": 0, "too_close_to_tell": 4}, "mean_difference": 6.86, "mean_absolute_difference_as_percent_of_the_mean_size": 16.9, "mean_absolute_difference_in_changes_between_members_as_percent_of_their_mean_size": 86.1}, "ωB97M-V in C-PCM against ωB97M-V": {"on_each_member's_sign": {"agree": 5, "disagree": 0}, "on_each_pair's_order": {"agree": 4, "disagree": 0, "too_close_to_tell": 6}, "mean_difference": 3.5, "mean_absolute_difference_as_percent_of_the_mean_size": 8.6, "mean_absolute_difference_in_changes_between_members_as_percent_of_their_mean_size": 46.9}}}, {"quantity": "the free energy of the whole reaction with the neutral reagent, between separate molecules with no explicit water at 25 °C, in kJ/mol", "methods_and_checks": ["Each cluster is a free molecule, whose name gives the bond that breaks after a dash, or as atoms 1 and 2 of its SMILES, and one step's rate isn't a film's etch rate. The functionals' values are def2-TZVPD single points by PySCF 2.15.1, in SMD water unless another continuum is named, on B3LYP-D4's structures, which a learned potential proposed, and with B3LYP-D4's vibrations. Any CCSD(T) is Psi4 1.11's DLPNO, with MP2's correction to the basis limit and ωB97M-V's solvation. The separate reactants are the cluster alone, and the etchant with its waters, each at 1 mol/L but for water, which is pure.", "Against eight measured equilibria, ωB97M-V's net reactions are 28 kJ/mol (109%) too favourable for the four in which HF replaces a borate's OH, and 6 (47%) off on average for the rest.", {"for": ["HF"], "about": "Against the NBS tables (Wagman et al., J. Phys. Chem. Ref. Data 11, Suppl. 2, 1982), ωB97M-V in SMD hydrates a lone HF 14 kJ/mol (43%) too weakly, and a water 4 kJ/mol (16%) too strongly, which by itself makes the side with HF too high."}], "members": [{"member": "water", "ωB97M-V": -90.5, "PBE0-D3(BJ)": -78.9, "r²SCAN-D4": -90.5, "LC-ωPBE-D3(BJ)": -83.1, "CCSD(T)": -92.6, "ωB97M-V in C-PCM": -97.1}, {"member": "HF", "ωB97M-V": -102.2, "PBE0-D3(BJ)": -89.7, "r²SCAN-D4": -105.2, "LC-ωPBE-D3(BJ)": -92.6, "CCSD(T)": -106.9, "ωB97M-V in C-PCM": -106.4}], "agreement": {"margin": 4.0, "all methods": {"on_each_member's_sign": {"agree": 2, "disagree": 0}, "on_each_pair's_order": {"agree": 1, "disagree": 0}}, "PBE0-D3(BJ) against ωB97M-V": {"on_each_member's_sign": {"agree": 2, "disagree": 0}, "on_each_pair's_order": {"agree": 1, "disagree": 0}, "mean_difference": 12.0, "mean_absolute_difference_as_percent_of_the_mean_size": 12.5, "mean_absolute_difference_in_changes_between_members_as_percent_of_their_mean_size": 7.7}, "r²SCAN-D4 against ωB97M-V": {"on_each_member's_sign": {"agree": 2, "disagree": 0}, "on_each_pair's_order": {"agree": 1, "disagree": 0}, "mean_difference": -1.5, "mean_absolute_difference_as_percent_of_the_mean_size": 1.6, "mean_absolute_difference_in_changes_between_members_as_percent_of_their_mean_size": 25.6}, "LC-ωPBE-D3(BJ) against ωB97M-V": {"on_each_member's_sign": {"agree": 2, "disagree": 0}, "on_each_pair's_order": {"agree": 1, "disagree": 0}, "mean_difference": 8.5, "mean_absolute_difference_as_percent_of_the_mean_size": 8.8, "mean_absolute_difference_in_changes_between_members_as_percent_of_their_mean_size": 18.8}, "CCSD(T) against ωB97M-V": {"on_each_member's_sign": {"agree": 2, "disagree": 0}, "on_each_pair's_order": {"agree": 1, "disagree": 0}, "mean_difference": -3.4, "mean_absolute_difference_as_percent_of_the_mean_size": 3.5, "mean_absolute_difference_in_changes_between_members_as_percent_of_their_mean_size": 22.2}, "ωB97M-V in C-PCM against ωB97M-V": {"on_each_member's_sign": {"agree": 2, "disagree": 0}, "on_each_pair's_order": {"agree": 1, "disagree": 0}, "mean_difference": -5.4, "mean_absolute_difference_as_percent_of_the_mean_size": 5.6, "mean_absolute_difference_in_changes_between_members_as_percent_of_their_mean_size": 20.5}}}]}